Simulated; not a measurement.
{"formula": "Ge4Se3S", "space_group": "P-1", "property": "a dopant's or impurity's charge states, levels and formation energy", "of": {"defect": "interstitial O"}, "series": ["Guests between the atoms in Ge4Se3S (P-1)", "O between the atoms in different crystals"], "results": {"r²SCAN+rVV10": {"method": {"name": "r²SCAN+rVV10 supercell at one k-point, searched from several starting structures in PBEsol, corrected for its size, and set against HSE06's band edges, with the energies of the states that are stable or nearly so from a larger supercell of 144 atoms at four k-points", "program": "VASP 6.6.1 for the supercells and the alignment of the band edges, and our DFT code for the host's permittivities, gap in HSE06 and competing phases, with our own scripts for the search, the relaxations and the size correction", "known_error": "As it's run here, against 10 measured levels of interstitials (all in Si or Ge), this method was 0.08 eV off on average, or 7% of the gap (18% at worst), where guessing mid-gap is 27% off. Any that it didn't find in the gap (2) count as at its edge. That passed our mark. The tests of the method as it's run here weren't blind: the calculation, and our rules for which values count, were refined after results on those cases had been seen, though nothing was fitted to them. Formation energies were checked only for 8 interstitial 3d metals in Si, and were 0.43 eV (16%) from measured ones on average, and mostly too low.", "formation_energies": "They are VASP's, all raised by 0.05 eV, which is our DFT code's difference from it on single points at a charge of 0, each with its own elements. That is because VASP's PAW files here are lighter."}, "values": {"host_band_gap_in_HSE06_eV": 1.46, "stable_charges": [0, -2], "further_charges_may_be_stable": true, "transition_levels": [{"charges": "0/-2", "above_valence_band_eV": 0.94, "below_conduction_band_eV": 0.52}], "formation_energy_with_fermi_level_at_valence_band_top_eV": {"0": 1.36, "-1": 2.61, "-2": 3.24}, "formation_energy_with_fermi_level_in_mid_gap_eV": 1.36, "growth_for_these_energies": {"favours_the_defect": "most", "chemical_potentials_from_elements_at_0_K_eV": {"O": -2.85}, "in_equilibrium_with": ["the phases into which the crystal would decompose, in its place", "elemental Ge", "solid GeO₂ from the Materials Project"]}, "capture_of_a_carrier": {"check_of_the_relaxation_energy": {"method": "r²SCAN+rVV10 in VASP, on its own structures, corrected for each cell's size", "in_the_first_supercell_at_one_k_point_eV": 0.55, "in_144_atoms_with_four_k_points_eV": 0.53}, "charge_before": -1, "captures": "electron", "zero_phonon_line_eV": 0.83, "relaxation_energy_eV": 0.55, "mean_phonon_energy_meV": null, "huang_rhys_factor": null, "classical_barrier_to_nonradiative_capture_eV": 0.03, "emission_peak_if_radiative_eV": null, "emission_width_at_300_K_eV": null}}, "bader_charges": {"method": "Bader's partition of r²SCAN+rVV10's density in our DFT code, on VASP's structures and spins, in units of e. They are usually much smaller than formal charges.", "by_the_cell's_charge": {"0": {"guest": -1.26, "nearest_neighbours": [{"element": "Ge", "count": 2, "mean_charge": 1.26, "in_the_perfect_crystal": 0.74}]}, "−2": {"guest": -1.3, "nearest_neighbours": [{"element": "Ge", "count": 3, "mean_charge": 0.93, "in_the_perfect_crystal": 0.74}]}}}, "second_code": {"method": "Our DFT code repeated the stable states in r²SCAN+rVV10 as single points on VASP's structures and spins, with its own PAW files and its own energies of the elements. It then searched each for a lower electronic state, with the spin free and the atoms held. The structures, the band edges, any change in a larger supercell and any hydrogen-like estimate are taken from the first calculation, so those aren't checked.", "levels_above_valence_band": {"(0/−2)": {"VASP_eV": 0.94, "dft_eV": 0.97, "difference_as_percent_of_the_gap": 2.2}}, "formation_energy_from_the_elements_in_mid_gap": {"VASP_eV": -1.54, "dft_eV": -1.49, "difference_as_percent": 3.2}, "search_by_charge": {"0": "It found no state more than 0.05 eV lower.", "−2": "It found no state more than 0.05 eV lower."}}}, "HSE06": {"method": {"name": "HSE06 supercell at one k-point, with the atoms relaxed from where r²SCAN+rVV10 left them after a search in PBEsol, and corrected for its size, with r²SCAN+rVV10's changes of energy in a larger supercell of 144 atoms at four k-points", "program": "Our DFT code, after the semilocal runs in VASP 6.6.1, with our own scripts for the search, the relaxations and the size correction", "known_error": "As it's run here, against 9 measured levels of interstitials (all in Si or Ge), this method was 0.13 eV off on average, or 12% of the gap (28% at worst), where guessing mid-gap is 26% off. Any that it didn't find in the gap (2) count as at its edge. That missed our pass mark, since it lacked over a fifth of the levels. It gave no value for 1 more. The tests of the method as it's run here weren't blind: the calculation, and our rules for which values count, were refined after results on those cases had been seen, though nothing was fitted to them."}, "values": {"host_band_gap_eV": 1.46, "stable_charges": [0, -2], "further_charges_may_be_stable": true, "transition_levels": [{"charges": "0/-2", "above_valence_band_eV": 1.05, "below_conduction_band_eV": 0.41}]}}, "DD-RSH-CAM": {"method": {"name": "DD-RSH-CAM supercell at one k-point, with the atoms relaxed from where r²SCAN+rVV10 left them after a search in PBEsol, and corrected for its size, with r²SCAN+rVV10's changes of energy in a larger supercell of 144 atoms at four k-points", "program": "Our DFT code, after the semilocal runs in VASP 6.6.1, with our own scripts for the search, the relaxations and the size correction", "known_error": "As it's run here, against 9 measured levels of interstitials (all in Si or Ge), this method was 0.23 eV off on average, or 20% of the gap (54% at worst), and mostly too high, where guessing mid-gap is 26% off. Any that it didn't find in the gap (2) count as at its edge. That missed our pass mark, since it lacked over a fifth of the levels. It gave no value for 1 more. The tests of the method as it's run here weren't blind: the calculation, and our rules for which values count, were refined after results on those cases had been seen, though nothing was fitted to them."}, "values": {"host_band_gap_eV": 1.41, "stable_charges": [0, -2], "further_charges_may_be_stable": true, "transition_levels": [{"charges": "0/-2", "above_valence_band_eV": 1.06, "below_conduction_band_eV": 0.35}]}}}, "agreement": "The functionals r²SCAN+rVV10, HSE06 and DD-RSH-CAM agree that this defect can turn negative (an acceptor level), and that it is stable at a charge of 0 and −2. A level counts here however deep it is, and needn't dope the crystal. Further charges may be stable in each. The one level that can be compared is (0/−2): r²SCAN+rVV10, HSE06 and DD-RSH-CAM put it 64%, 72% and 75% of the way up their gaps, and differ by 11% of the gap. These results aren't independent: the hybrids start from r²SCAN+rVV10's structures and spins, or from each other's, and try no other charge, and r²SCAN+rVV10 takes HSE06's band edges.", "formation_energy_from_the_elements_in_mid_gap": {"about": "The guest comes from its element at 0 K, and any atom that it replaces returns to its own, so no compound limits their chemical potentials. The Fermi level is in the middle of HSE06's gap, and each method has its own lowest charge there. The elements have r²SCAN's structures and magnetic orders in each method, but for weak moments and moves worth under 0.05 eV, and any change that r²SCAN found in a larger supercell is added in each. Unless it's noted otherwise, the r²SCAN and rev-vdW-DF2 values are VASP's, shifted by our DFT code's difference from it on single points in r²SCAN. The HSE06 value comes from the same code and supercells as its levels, with no dispersion forces. The rev-vdW-DF2 value comes from single points in VASP on r²SCAN's structures and spins, at each charge within 0.5 eV of the lowest in r²SCAN. HSE06's and rev-vdW-DF2's formation energies haven't been checked against measurements.", "r²SCAN+rVV10": {"program": "VASP, shifted towards our DFT code", "charge": 0, "energy_eV": -1.49}, "HSE06": {"program": "our DFT code", "charge": 0, "energy_eV": -1.25, "by_charge_with_fermi_level_at_valence_band_top_eV": {"0": -1.25, "−2": 0.85}}, "rev-vdW-DF2": {"program": "VASP, shifted towards our DFT code", "charge": 0, "energy_eV": -1.29}, "agreement": {"on_the_sign": "they agree", "spread_eV": 0.24, "spread_as_percent_of_the_mean_size": 18}}, "explaining_quantities": {"about": "These are for the first supercell, and the charges that came out stable, except those whose energy is only an estimate. Each functional relaxes from the last one's structure, and stops once it's predicted to gain under 8 meV more (16 in r²SCAN, after its first step), so distances may be a few hundredths of an Å off its own minimum, or still the last one's. One k-point can split bonds that should be equal, by as much as 6% for a soft centre in a narrow gap, and so a splitting of that size doesn't show a real distortion. A guest's move off its site may be false too. Orbitals are Kohn–Sham ones at the supercell's one k-point, which misses the band edges, and count from that functional's own valence-band top with no correction for the cell's charge, so they aren't transition levels. The nearest atoms needn't all be bonded.", "host_band_edges_on_r²SCAN+rVV10's_structure_with_the_mean_potentials_aligned": {"r²SCAN+rVV10": {"valence_band_top_eV": 0.0, "conduction_band_bottom_eV": 1.1}, "HSE06": {"valence_band_top_eV": -0.16, "conduction_band_bottom_eV": 1.3}}, "host_static_permittivity_in_r²SCAN_principal_values": [17.0, 17.6, 21.9], "r²SCAN+rVV10": {"moments_and_shares": "within VASP's atomic spheres", "by_charge": {"0": {"nearest_atoms_Å": {"Ge": [1.75, 1.91, 2.66], "Se": [2.96]}, "largest_move_of_a_host_atom_Å": 0.78, "the_cell's_moment_μB": 0, "highest_filled_orbital": {"eV": -0.12, "percent_on_the_guest": 0}, "lowest_empty_orbital": {"eV": 1.2, "percent_on_the_guest": 1}}, "-2": {"nearest_atoms_Å": {"Ge": [1.93, 1.96, 1.98], "S": [2.76]}, "largest_move_of_a_host_atom_Å": 0.41, "the_cell's_moment_μB": 0, "highest_filled_orbital": {"eV": 0.06, "percent_on_the_guest": 5}, "lowest_empty_orbital": {"eV": 1.3, "percent_on_the_guest": 1}}}}, "HSE06": {"moments_and_shares": "Hirshfeld's and Voronoi's, in our DFT code", "by_charge": {"0": {"nearest_atoms_Å": {"Ge": [1.73, 1.9, 2.7], "Se": [2.97]}, "largest_move_of_a_host_atom_Å": 0.79, "the_cell's_moment_μB": 0, "highest_filled_orbital": {"eV": -0.12, "percent_on_the_guest": 0}, "lowest_empty_orbital": {"eV": 1.58, "percent_on_the_guest": 1}}, "-2": {"nearest_atoms_Å": {"Ge": [1.92, 1.96, 1.97], "S": [2.8]}, "largest_move_of_a_host_atom_Å": 0.42, "the_cell's_moment_μB": 0, "highest_filled_orbital": {"eV": 0.04, "percent_on_the_guest": 3}, "lowest_empty_orbital": {"eV": 1.67, "percent_on_the_guest": 1}}}}, "DD-RSH-CAM": {"moments_and_shares": "Hirshfeld's and Voronoi's, in our DFT code", "by_charge": {"0": {"nearest_atoms_Å": {"Ge": [1.72, 1.88, 2.71], "Se": [2.99]}, "largest_move_of_a_host_atom_Å": 0.8, "the_cell's_moment_μB": 0, "highest_filled_orbital": {"eV": -0.11, "percent_on_the_guest": 0}, "lowest_empty_orbital": {"eV": 1.53, "percent_on_the_guest": 0}}, "-2": {"nearest_atoms_Å": {"Ge": [1.92, 1.94, 1.97], "S": [2.8]}, "largest_move_of_a_host_atom_Å": 0.42, "the_cell's_moment_μB": 0, "highest_filled_orbital": {"eV": 0.06, "percent_on_the_guest": 3}, "lowest_empty_orbital": {"eV": 1.62, "percent_on_the_guest": 1}}}}}, "structure": {"host": {"relaxed_in": "r²SCAN+rVV10", "relaxed_by": "our DFT code", "cell": {"a": 5.879, "b": 5.879, "c": 11.485, "alpha": 101.76, "beta": 102.22, "gamma": 100.71}, "sites": [["Ge", "2i", 0.1277, 0.246, 0.1248], ["Ge", "2i", 0.2418, 0.616, 0.6208], ["Ge", "2i", 0.2437, 0.8702, 0.3798], ["Ge", "2i", 0.3627, 0.2547, 0.8678], ["Se", "2i", 0.2075, 0.697, 0.1512], ["Se", "2i", 0.2975, 0.8064, 0.8498], ["Se", "2i", 0.3033, 0.2989, 0.3545], ["S", "2i", 0.1889, 0.2112, 0.6502]], "starting_structure": "an ordered model of a disordered alloy, made by putting other elements into a structure from the Materials Project or the Crystallography Open Database and relaxing it with the learned potential PET-OMat"}, "defect_in_r²SCAN+rVV10": {"supercell_vectors_Å": [[-11.759, 0.017, -0.021], [3.539, -2.952, -10.849], [-3.71, -11.548, 0.007]], "the_16_nearest_atoms_from_the_guest_by_charge_Å": {"0": [["Ge", 0.82, -0.68, 1.38], ["Ge", -1.38, -0.85, -1.01], ["Ge", 0.9, 1.89, -1.64], ["Se", -1.62, 1.52, -1.95], ["Se", -0.51, 2.89, 1.2], ["S", -2.99, 0.01, 1.17], ["S", 2.97, -0.05, 1.35], ["S", 1.94, -1.64, -2.07], ["Se", 0.62, -3.04, 1.31], ["Se", -0.04, 0.04, 3.48], ["Ge", 2.85, 2.4, 0.9], ["Ge", -1.98, -3.36, 0.91], ["Ge", -3.04, 2.47, 0.87], ["Ge", -2.61, -0.36, 3.57], ["Se", -1.07, -1.51, -4.06], ["Ge", -0.09, 2.63, 3.7]], "-2": [["Ge", 0.44, 1.78, -0.58], ["Ge", 0.08, -0.21, 1.94], ["Ge", -1.72, -0.8, -0.56], ["S", 1.84, -1.7, -1.16], ["Se", -2.11, 1.69, -1.11], ["S", 2.54, 0.15, 2.13], ["Se", 0.23, -2.83, 2.08], ["Se", 0.98, 1.34, -3.12], ["Se", -1.33, -1.34, -3.1], ["Se", -0.85, 2.9, 2.18], ["Ge", 1.18, -1.16, -3.44], ["S", -3.29, 0.15, 2.23], ["Ge", 2.49, 2.56, 1.81], ["Se", 3.94, 1.38, -1.0], ["Ge", -2.29, -3.23, 1.78], ["Ge", 4.18, -1.2, -0.79]]}}}, "notes": {"on all the methods": ["Charges from 0 to −2 were calculated, in a supercell of 64 atoms whose images lie 11.8 Å apart. There, at one mean-value k-point, away from Γ, VASP relaxed 121 defect structures with PBEsol, and then, with r²SCAN+rVV10, the best at each charge that the defect held. A relaxation stops, often at its first step in the second functional, once it is predicted to gain under 4 meV more in the first or 8 meV in the second (16 after its first step), and that gain is counted. One that runs out of steps may have up to 50 meV left. The size correction (after Kumagai and Oba) uses a static permittivity of 17 to 22 by axis. Of the structures in PBEsol, 72 began from random places, at charges of 0, −1 and −2, and 24 of these came to no usable end. An earlier best structure at each such charge was also relaxed further in PBEsol, towards a tolerance of 0.2 meV. Where PBEsol left other forms near the best there, the lowest few were relaxed in r²SCAN+rVV10 too. Last, five in PBEsol began from the best structure of a nearby charge. That stage found no clearly lower state that is counted. Since the first supercell's size can decide between close structures, one more of them, at a charge of 0, was relaxed in r²SCAN+rVV10 in a larger one too. No clearly lower state came of that.", "No run was made at a positive charge, since the search stops where PBEsol shows no level of the defect's own for more holes, so such a state isn't ruled out.", "Only its likeliest places and some random ones were calculated, so a lower one may have been missed.", "A guest that takes a host atom's site, and leaves that atom between the others, can count as this defect too, but the search often misses such forms. The values aren't compared with those of the two as separate defects, which may cost less.", "Only the nearest neighbours are listed, so longer bonds may be left out.", "Every value leaves out spin–orbit coupling, which in r²SCAN+rVV10 hardly changes the host's gap.", "The host was relaxed with its symmetry kept. On a coarser k-mesh that both codes took, VASP's gap with the supercell's PAW files differs from our DFT code's in HSE06 by −0.006 eV (−0.4%), and in DD-RSH-CAM by +0.026 eV (+1.8%).", "DD-RSH-CAM's share of exact exchange comes from the electronic permittivity in r²SCAN, and wasn't made self-consistent. Fitted to the screening in the random-phase approximation on r²SCAN's bands, its inverse range is 1.24 Å⁻¹.", "The search can still miss a lower structure. In 91 settled defects of a random sample, twelve further random starting structures at each charge that they held lowered the least energy at some Fermi level by over 0.1 eV in 11, in r²SCAN's first supercell. The median of those falls was 0.4 eV (17% of the gap), and the largest 1.9 eV. Counting unstable charges too, 27 of 424 states fell by over 0.1 eV. This record's search had one more round than was tested there, and how often that still misses a structure wasn't measured.", "To scale any error here, 0.1 eV is 6.9% of this crystal's gap in HSE06. The tests and other runs of ours that the methods' notes cite mostly used earlier builds of the programs."], "on r²SCAN+rVV10": ["Aligned by the mean electrostatic potential, HSE06's valence-band top lies 0.16 eV below r²SCAN+rVV10's, and its conduction-band bottom 0.19 eV above r²SCAN+rVV10's, whose gap is 1.10 eV with the supercell's settings. Unless it is said below, a deep level stays put while those edges move, so its depth changes by that edge's shift.", "With r²SCAN+rVV10, VASP also relaxed the states that are stable or nearly so in a larger supercell, of 144 atoms whose images lie 15.6 Å apart, and corrected them likewise. That changed their energies by −0.02 eV at 0, −0.07 eV at −1 and −0.12 eV at −2. In that cell they and the perfect crystal were last relaxed with four k-points in place of one, which by itself changed their energies by up to 0.04 eV. The results include those changes, while the structures and the relaxation that follows a capture are the first cell's. Any other charge takes the change of the nearest one that was repeated. Counting from the valence-band top, the first cell alone gave (0/−2) at 0.99 eV.", "The level (0/−2) takes more than one electron at once (negative U), and there the charge −1 lies 0.31 eV higher.", "At a charge of −2, it has 3 Ge at 1.93 to 1.98 Å. At a charge of 0, it has 2 Ge at 1.75 to 1.91 Å, and 2 Ge atoms have moved 0.6 to 0.8 Å off their sites.", "These energies put the crystal 31 meV per atom above its competing phases of other formulas, so it is taken as level with them, which narrows the chemical potentials' range or fixes them. From its element at 0 K, whatever else that would form, it costs 2.85 eV less.", "At a charge of −1 the defect can capture an electron from the conduction-band bottom, which frees 0.83 eV. The atoms then move, by 5.2 amu^½ Å in mass-weighted distance, and give 0.55 eV to phonons, so the emission peaks at 0.27 eV. Of that relaxation, 0.05 eV is the correction for the cell's size, mostly for the ions' polarisation beyond it. The motion and its forces are only those within the cell. The two states' parabolas cross 0.03 eV up, which is the classical barrier to capture without light. Any error in HSE06's gap passes into these energies. This capture is at the level (−1/−2), 0.63 eV above the valence-band top and 0.83 eV below the conduction-band bottom. That isn't among the levels above, since the state at a charge of −1 misses being stable by 0.31 eV where it comes nearest. In that state, with one unpaired electron and 52% of the atoms' spin on one Ge and one Se, it has 3 Ge at 1.84 to 2.05 Å. With the atoms held, the captured electron's level lies near its band as the supercell's own run has that, which needn't be at the edge from which these energies count. So it may be mixed with that band's states, which would weaken the forces, and the phonons' energy, the Huang–Rhys factor and any emission's width aren't settled. By these energies so much of what the capture frees goes to phonons that it would hardly give light, so its peak is only for information. In our tests of an earlier version of this method in GaN, emission peaks were 0.15 to 0.9 eV too low, or 4 to 26% of its gap.", "O₂ is taken as no richer than at 1000 K and 1 bar, and all else is at 0 K.", "The chemical potentials rest on energies at 0 K in r²SCAN+rVV10, by our DFT code, of the elements, the host and any competing phases, each relaxed within its symmetry and searched for lower magnetic states in small cells. Those phases were picked from lists of known and predicted crystals by earlier calculations and learned potentials' estimates, so one may have been missed. Unmeasured cells that seem to be only the host with a little of the guest weren't counted."], "on HSE06": ["Our DFT code then relaxed the perfect cell and three of the defect's structures in HSE06, on the same lattice but without dispersion forces. The perfect cell's atoms moved by up to 0.02 Å, which gained 0.02 eV, and the defect's structures were given the same moves beforehand. The valence-band top and the gap of 1.47 eV are HSE06's by our DFT code for the crystal's own cell, whose atoms were relaxed likewise, but on a k-mesh and with its symmetry kept. That widened the gap by 0.01 eV.", "At each structure's end our DFT code searched for a lower electronic state, with the net spin free. The atoms were held in that search, so it can miss a state that is lower only once they have moved. For the states that count it found none more than 0.03 eV lower.", "With r²SCAN+rVV10, VASP also relaxed the states that are stable or nearly so in a larger supercell, of 144 atoms whose images lie 15.6 Å apart, and corrected them likewise. That changed their energies by −0.02 eV at 0, −0.07 eV at −1 and −0.12 eV at −2. In that cell they and the perfect crystal were last relaxed with four k-points in place of one, which by itself changed their energies by up to 0.04 eV. HSE06 wasn't run in that cell, and its energies at those charges are given the same changes. Any other charge takes the change of the nearest one that was repeated.", "As the Fermi level rises through the gap, the defect's charge goes from 0 to −2. (0/−2) lies 1.05 eV above the valence-band top and 0.41 eV below the conduction-band bottom. It takes more than one electron at once (negative U), and there the charge −1 lies 0.42 eV higher. No positive state was found to be stable in the gap.", "Counting from the valence-band top, the study from r²SCAN+rVV10's energies, in HSE06's gap of 1.46 eV on r²SCAN's structure, has (0/−2) at 0.94 eV.", "At a charge of −2, it has 3 Ge at 1.92 to 1.97 Å. At a charge of 0, it has 2 Ge at 1.73 to 1.90 Å, and 2 Ge atoms have moved 0.6 to 0.8 Å off their sites.", "The defect's own relaxation in HSE06 gained 0.04 eV at 0, 0.02 eV at −1 and 0.02 eV at −2.", "The following capture's numbers are only for information, and aren't settled, since one of its two states isn't counted as stable. At a charge of −1 the defect can capture an electron from the conduction-band bottom, which frees 0.83 eV. The atoms then move, by 5.2 amu^½ Å in mass-weighted distance, and give 0.62 eV to phonons, so the emission peaks at 0.20 eV. Of that relaxation, 0.06 eV is the correction for the cell's size, mostly for the ions' polarisation beyond it. The motion and its forces are only those within the cell. By the forces that set off that motion, the phonons' mean energy is 28 meV, and so the Huang–Rhys factor is 23. That makes the band 0.31 eV wide at half its height in the cold, and 0.44 eV at 300 K. The two states' parabolas cross 0.02 eV up, which is the classical barrier to capture without light. Any error in HSE06's gap passes into these energies. This capture is at the level (−1/−2), 0.64 eV above the valence-band top and 0.83 eV below the conduction-band bottom. That isn't among the levels above, since the state at a charge of −1 misses being stable by 0.42 eV where it comes nearest. In that state, with one unpaired electron and 48% of the atoms' spin on one Se and one Ge, it has 3 Ge at 1.84 to 2.05 Å."], "on DD-RSH-CAM": ["Our DFT code then relaxed the perfect cell and three of the defect's structures in DD-RSH-CAM, on the same lattice but without dispersion forces. The perfect cell's atoms moved by up to 0.02 Å, which gained 0.01 eV, and the defect's structures were given the same moves beforehand. The valence-band top and the gap of 1.41 eV are DD-RSH-CAM's by our DFT code for the crystal's own cell, whose atoms were relaxed likewise, but on a k-mesh and with its symmetry kept. That hardly changed the gap. DD-RSH-CAM's share of exact exchange falls from 100% at short range to 8% at long range, which is the inverse of the crystal's electronic permittivity, and is half way between at 0.4 Å.", "At each structure's end our DFT code searched for a lower electronic state, with the net spin free. The atoms were held in that search, so it can miss a state that is lower only once they have moved. For the states that count it found none more than 0.03 eV lower.", "With r²SCAN+rVV10, VASP also relaxed the states that are stable or nearly so in a larger supercell, of 144 atoms whose images lie 15.6 Å apart, and corrected them likewise. That changed their energies by −0.02 eV at 0, −0.07 eV at −1 and −0.12 eV at −2. In that cell they and the perfect crystal were last relaxed with four k-points in place of one, which by itself changed their energies by up to 0.04 eV. DD-RSH-CAM wasn't run in that cell, and its energies at those charges are given the same changes. Any other charge takes the change of the nearest one that was repeated.", "As the Fermi level rises through the gap, the defect's charge goes from 0 to −2. (0/−2) lies 1.06 eV above the valence-band top and 0.35 eV below the conduction-band bottom. It takes more than one electron at once (negative U), and there the charge −1 lies 0.41 eV higher. No positive state was found to be stable in the gap.", "Counting from the valence-band top, the study from r²SCAN+rVV10's energies, in HSE06's gap of 1.5 eV, has (0/−2) at 0.94 eV. That puts (0/−2) 0.52 eV below HSE06's conduction-band bottom.", "At a charge of −2, it has 3 Ge at 1.92 to 1.97 Å. At a charge of 0, it has 2 Ge at 1.72 to 1.88 Å, and 2 Ge atoms have moved 0.6 to 0.8 Å off their sites.", "The defect's own relaxation in DD-RSH-CAM gained 0.04 eV at 0, 0.02 eV at −1 and 0.03 eV at −2.", "The following capture's numbers are only for information, and aren't settled, since one of its two states isn't counted as stable. At a charge of −1 the defect can capture an electron from the conduction-band bottom, which frees 0.76 eV. The atoms then move, by 5.1 amu^½ Å in mass-weighted distance, and give 0.58 eV to phonons, so the emission peaks at 0.18 eV. Of that relaxation, 0.05 eV is the correction for the cell's size, mostly for the ions' polarisation beyond it. The motion and its forces are only those within the cell. By the forces that set off that motion, the phonons' mean energy is 27 meV, and so the Huang–Rhys factor is 22. That makes the band 0.29 eV wide at half its height in the cold, and 0.43 eV at 300 K. The two states' parabolas cross 0.01 eV up, which is the classical barrier to capture without light. Any error in DD-RSH-CAM's gap passes into these energies. This capture is at the level (−1/−2), 0.65 eV above the valence-band top and 0.76 eV below the conduction-band bottom. That isn't among the levels above, since the state at a charge of −1 misses being stable by 0.41 eV where it comes nearest. In that state, with one unpaired electron and 47% of the atoms' spin on one Ge and one Se, it has 3 Ge at 1.82 to 2.03 Å."]}, "run_times": ["HSE06 single point, with a search for lower states, in our DFT code, 2 runs (64 to 65 atoms): 218 to 1,299 s each on 8 vCPUs (AMD EPYC, Intel Xeon).", "HSE06 relaxation, with a search for lower states, in our DFT code, 4 runs (64 to 65 atoms): 857 to 2,686 s each on 8 vCPUs (Intel Xeon).", "HSE06 band edges of the host in our DFT code, 2 runs (16 atoms): 54 to 114 s each on 16 vCPUs (AMD EPYC, Intel Xeon).", "HSE06 relaxation of the host's own cell in our DFT code (16 atoms): 236 s on 8 vCPUs (Intel Xeon).", "DD-RSH-CAM single point, with a search for lower states, in our DFT code, 2 runs (64 to 65 atoms): 725 to 1,185 s each on 8 vCPUs (Intel Xeon).", "DD-RSH-CAM relaxation, with a search for lower states, in our DFT code, 4 runs (64 to 65 atoms): 2,009 to 2,658 s each on 8 vCPUs (AMD EPYC, Intel Xeon).", "DD-RSH-CAM band edges of the host in our DFT code, 2 runs (16 atoms): 130 to 144 s each on 16 vCPUs (Intel Xeon).", "DD-RSH-CAM relaxation of the host's own cell in our DFT code (16 atoms): 495 s on 8 vCPUs (Intel Xeon).", "HSE06 single point of a reference in our DFT code (2 atoms): 10 s on 8 vCPUs (AMD EPYC).", "r²SCAN+rVV10 single point, with a search for lower states, in our DFT code, 3 runs (64 to 65 atoms): 84 to 235 s each on 8 vCPUs (AMD EPYC, Intel Xeon).", "r²SCAN+rVV10 single point of a reference in our DFT code (2 atoms): 19 s on 8 vCPUs (AMD EPYC)."]}